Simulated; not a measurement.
{"subject": "a clean grain boundary", "material": "Nb (bcc)", "boundary": "Σ51 (772)[1-10] symmetric tilt boundary", "method": "Plane-wave PAW DFT in our DFT code, at 0 K, without vibrations or spin–orbit coupling. The cell is a periodic bicrystal of 170 atoms, with two equivalent boundaries about 14 Å apart. r²SCAN relaxed its atoms (to 0.01 eV/Å, from a shaken start in place of the program's test for saddles) and its third vector, with the other two held at r²SCAN's bulk lattice. The boundary's energy is the bicrystal's excess over the perfect crystal, on the same k-points in the plane. The work of separation is the energy to part one boundary into two faces in the same repeat, so it has no plastic work and no larger reconstruction. The faces are as the cut leaves them, and may keep part of the boundary. r²SCAN relaxed the faces on a coarser mesh, and their energy is on the bicrystal's. The values in PBEsol and RPBE are single points on r²SCAN's structures, scaled evenly to each method's own bulk volume. The bicrystal's mesh has 30 k-points, a Gaussian smearing of 0.15 eV is extrapolated to none, and the smooth cutoff's middle is 450 eV in r²SCAN, 450 eV in PBEsol and 450 eV in RPBE. The search for lower electronic states was on for these energies.", "search": "Potentials only proposed the structures. 7,356 trials, many with annealing, varied the grains' slide and the boundary's number of atoms, in repeats of up to 2 coincidence cells. Most ran on the learned potential NEP89, and the learned potential PET-MAD ranked the best. The first two searches, which were independent, did not end on the same energy. r²SCAN relaxed 7 candidates, and this is the lowest that ended soundly, or the simplest within 0.003 J/m² plus 0.7% of it. The cut is the weakest that the potential found among 123 flat and wavy ones, with the two weakest compared in r²SCAN.", "lab_check": "This sort missed its lab check, of clean boundaries in metals. The median of three of our higher-energy boundaries stood for a polycrystal. The energies were measured hot, and ours are at 0 K. Works of separation are unchecked.", "our_tests": "These are of samples from all our crystals. Of 62 boundaries searched again, about three times as long and from other seeds, 4 fell by 3 to 5% in energy and no other by over 1%. In 30, grains 1.7 times as thick changed the energy by 1.3% on average (at most 6.5%), and the excess volume by 0.03 Å (10% of its mean). Relaxing 13 again, with no symmetry and the program's own tolerances and test for saddles, left 12 within 0.5%, while one grain of the other transformed. On six, VASP's r²SCAN was within 3% of our DFT code's in the work of separation, and in the energy within 4%, or 0.003 J/m² for a twin of 0.02.", "doubts": ["Some of these results are doubtful; see the notes after them."], "geometry": {"relation": "The upper grain is the lower one turned by 180° about the boundary's normal.", "disorientation_deg": 22.8, "lower_grain's_directions": {"x": "[1-10]", "y": "[11-7]"}, "r²SCAN_lattice_constants_A": [3.303, 3.303, 3.303], "in_series": ["symmetric tilt about [1-10], at 157.2° (the tilt angle, which is 0° on (001))"]}, "boundary_energy_J_m2": {"r²SCAN": 1.056, "PBEsol": 1.132, "RPBE": 1.028}, "work_of_separation_J_m2": {"r²SCAN": 3.76, "PBEsol": 3.9, "RPBE": 3.2}, "agreement": "The methods agree on the sign of the boundary's energy, and span 10% of r²SCAN's value. The methods agree on the sign of the work of separation, and span 19% of r²SCAN's value.", "r²SCAN_plain_faces": {"about": "r²SCAN relaxed the perfect crystal's slab, 14 Å thick or more and in its smallest repeat, at the flat cut on this plane that the potential found weakest. Where the grains' planes differ, it's the mean of their two slabs. The work to those faces is the work of that cleaving less the boundary's energy.", "work_of_cleaving_the_perfect_crystal_J_m2": 4.8, "work_of_separation_to_those_faces_J_m2": 3.75}, "r²SCAN_form": {"about": "A bond joins atoms within 3.99 Å. An atom is disturbed if its nearest shells, of twelve or more atoms, lie, as a root mean square, over a tenth of the shortest bond from their places in either grain. A hole's radius is the distance from its middle to the nearest nucleus. Counts are for one boundary.", "excess_volume_A3_per_A2": 0.1, "repeat_in_coincidence_cells": 2, "repeat's_area_A2": 110.2, "the_boundary's_plane_is": "no mirror or glide plane", "disturbed_atoms_per_nm2": 31.8, "net_bonds_missing_per_nm2": 1.8, "bonds_cut_in_separation_per_nm2": 56.3, "shortest_distances_A": {"bicrystal": {"Nb–Nb": 2.49}, "bulk": {"Nb–Nb": 2.86}}, "roomiest_hole's_radius_A": {"bicrystal": 2.18, "bulk": 1.85}}, "r²SCAN_sites": {"about": "The 12 most disturbed of the boundary's unlike sites, and then the bulk's.", "columns": ["element", "height_over_the_boundary_A", "in_each_repeat", "bonds", "shortest_bond_A", "mean_bond_A", "voronoi_volume_A3", "bader_charge_e"], "rows": [["Nb", 0.0, 1, 12, 2.66, 3.01, 18.3, -0.12], ["Nb", 0.09, 2, 15, 2.49, 3.23, 19.8, 0.05], ["Nb", 0.79, 2, 13, 2.65, 3.0, 17.8, -0.04], ["Nb", 0.9, 2, 13, 2.67, 3.03, 17.5, -0.14], ["Nb", 1.98, 2, 13, 2.66, 3.03, 18.2, -0.08], ["Nb", 2.52, 2, 13, 2.64, 2.99, 17.6, -0.1], ["Nb", 1.21, 2, 16, 2.84, 3.22, 20.3, 0.23], ["Nb", 2.09, 2, 13, 2.49, 3.07, 17.8, -0.17], ["Nb", 1.12, 2, 13, 2.6, 2.97, 17.1, -0.1], ["Nb", 2.57, 2, 13, 2.64, 3.02, 17.5, -0.17], ["Nb", 1.13, 2, 13, 2.61, 2.97, 17.0, -0.08], ["Nb", 1.3, 2, 15, 2.78, 3.19, 19.9, 0.12], ["Nb", "bulk", null, 14, 2.86, 3.05, 18.0, 0.0]]}, "r²SCAN_other_forms": [{"repeat_in_coincidence_cells": 2, "boundary_energy_J_m2": 1.104, "excess_volume_A3_per_A2": 0.15}, {"repeat_in_coincidence_cells": 1, "boundary_energy_J_m2": 1.105, "excess_volume_A3_per_A2": 0.14}], "r²SCAN_structure": {"about": "The relaxed bicrystal, in Cartesian Å. One boundary lies at z = 14.01, and the other at about 0.", "cell": [[9.344, 0.0, 0.0], [4.672, 11.796, 0.0], [0.0, 0.0, 28.011]], "atoms": ["Nb 11.68 11.35 0.00", "Nb 8.57 11.27 0.09", "Nb 10.45 8.89 0.79", "Nb 5.93 8.79 0.90", "Nb 3.49 7.06 1.12", "Nb 8.21 7.00 1.13", "Nb 5.84 5.46 1.20", "Nb 10.51 5.50 1.20", "Nb 5.83 2.16 1.21", "Nb 8.18 3.84 1.22", "Nb 3.50 3.87 1.22", "Nb 1.17 2.28 1.30", "Nb 8.26 0.80 1.98", "Nb 3.45 0.87 2.09", "Nb 10.47 11.01 2.52", "Nb 5.92 10.98 2.57", "Nb 12.86 9.44 2.68", "Nb 8.20 9.32 2.85", "Nb 10.52 7.69 3.28", "Nb 5.84 7.62 3.30", "Nb 3.50 5.98 3.49", "Nb 8.18 5.95 3.52", "Nb 5.84 4.31 3.62", "Nb 10.51 4.34 3.64", "Nb 8.19 2.75 3.87", "Nb 3.50 2.78 3.91", "Nb 5.86 1.20 4.27", "Nb 1.16 1.20 4.28", "Nb 12.84 11.34 4.72", "Nb 8.19 11.34 4.77", "Nb 10.53 9.75 5.16", "Nb 5.83 9.75 5.16", "Nb 3.50 8.18 5.48", "Nb 8.18 8.15 5.52", "Nb 10.53 6.50 5.74", "Nb 5.84 6.49 5.75", "Nb 8.18 4.82 5.94", "Nb 3.51 4.84 5.95", "Nb 5.84 3.21 6.21", "Nb 10.52 3.22 6.22", "Nb 8.18 1.60 6.53", "Nb 3.51 1.60 6.56", "Nb 1.17 0.01 7.00", "Nb 10.52 11.79 7.00", "Nb 12.85 10.20 7.44", "Nb 8.18 10.20 7.47", "Nb 10.52 8.58 7.78", "Nb 5.84 8.59 7.79", "Nb 3.51 6.96 8.06", "Nb 8.18 6.97 8.06", "Nb 5.84 5.30 8.26", "Nb 10.53 5.30 8.27", "Nb 8.18 3.65 8.49", "Nb 3.50 3.62 8.52", "Nb 5.83 2.04 8.85", "Nb 1.18 2.05 8.85", "Nb 8.19 0.45 9.24", "Nb 3.50 0.46 9.29", "Nb 10.50 10.59 9.73", "Nb 5.86 10.59 9.74", "Nb 12.84 9.02 10.10", "Nb 8.19 9.05 10.14", "Nb 10.51 7.46 10.37", "Nb 5.84 7.49 10.39", "Nb 8.18 5.85 10.49", "Nb 3.50 5.82 10.52", "Nb 5.84 4.17 10.71", "Nb 10.52 4.11 10.73", "Nb 8.20 2.47 11.16", "Nb 3.51 2.36 11.33", "Nb 5.92 0.81 11.44", "Nb 1.12 0.78 11.48", "Nb 12.80 10.92 11.91", "Nb 8.26 11.00 12.02", "Nb 10.51 9.52 12.70", "Nb 3.50 7.92 12.79", "Nb 8.18 7.96 12.79", "Nb 5.83 9.64 12.80", "Nb 10.51 6.30 12.80", "Nb 5.84 6.34 12.81", "Nb 8.21 4.80 12.87", "Nb 3.49 4.74 12.89", "Nb 5.93 3.01 13.11", "Nb 10.45 2.90 13.21", "Nb 8.57 0.53 13.92", "Nb 2.34 0.45 14.01", "Nb 5.44 0.53 14.09", "Nb 3.56 2.90 14.80", "Nb 8.09 3.01 14.91", "Nb 10.52 4.74 15.12", "Nb 5.81 4.80 15.14", "Nb 8.17 6.34 15.20", "Nb 3.50 6.30 15.21", "Nb 8.19 9.64 15.21", "Nb 5.84 7.96 15.22", "Nb 10.52 7.92 15.22", "Nb 12.85 9.52 15.31", "Nb 5.75 11.00 15.99", "Nb 10.56 10.92 16.10", "Nb 3.55 0.78 16.53", "Nb 8.10 0.81 16.57", "Nb 1.16 2.36 16.69", "Nb 5.82 2.47 16.85", "Nb 3.49 4.11 17.28", "Nb 8.18 4.17 17.30", "Nb 10.51 5.82 17.49", "Nb 5.84 5.85 17.52", "Nb 8.18 7.49 17.62", "Nb 3.50 7.46 17.64", "Nb 5.82 9.05 17.87", "Nb 10.51 9.02 17.91", "Nb 8.16 10.59 18.28", "Nb 12.86 10.59 18.29", "Nb 1.17 0.46 18.73", "Nb 5.82 0.45 18.77", "Nb 3.49 2.05 19.16", "Nb 8.18 2.04 19.17", "Nb 10.51 3.62 19.49", "Nb 5.83 3.65 19.52", "Nb 3.49 5.30 19.75", "Nb 8.18 5.30 19.75", "Nb 5.83 6.97 19.95", "Nb 10.50 6.96 19.95", "Nb 8.18 8.59 20.22", "Nb 3.49 8.58 20.23", "Nb 5.83 10.20 20.54", "Nb 10.51 10.20 20.57", "Nb 3.50 0.01 21.01", "Nb 12.84 11.79 21.01", "Nb 1.17 1.60 21.45", "Nb 5.83 1.60 21.48", "Nb 3.49 3.22 21.79", "Nb 8.18 3.21 21.80", "Nb 10.50 4.84 22.07", "Nb 5.83 4.82 22.07", "Nb 8.18 6.49 22.26", "Nb 3.49 6.50 22.27", "Nb 5.83 8.15 22.49", "Nb 10.51 8.18 22.53", "Nb 8.18 9.75 22.85", "Nb 12.83 9.75 22.86", "Nb 5.82 11.34 23.24", "Nb 10.52 11.34 23.29", "Nb 3.51 1.20 23.73", "Nb 8.16 1.20 23.74", "Nb 1.17 2.78 24.10", "Nb 5.82 2.75 24.14", "Nb 3.50 4.34 24.38", "Nb 8.18 4.31 24.39", "Nb 5.84 5.95 24.49", "Nb 10.51 5.98 24.53", "Nb 8.18 7.62 24.71", "Nb 3.49 7.69 24.73", "Nb 5.82 9.32 25.17", "Nb 10.50 9.44 25.33", "Nb 8.10 10.98 25.44", "Nb 12.89 11.01 25.49", "Nb 1.22 0.87 25.92", "Nb 5.75 0.80 26.03", "Nb 3.50 2.28 26.71", "Nb 10.52 3.87 26.79", "Nb 5.84 3.84 26.80", "Nb 8.19 2.16 26.81", "Nb 3.50 5.50 26.81", "Nb 8.17 5.46 26.81", "Nb 5.81 7.00 26.88", "Nb 10.52 7.06 26.90", "Nb 8.09 8.79 27.11", "Nb 3.56 8.89 27.22", "Nb 5.44 11.27 27.92"]}, "notes_on_the_results": {"doubts": ["The grains are distorted even in their middles (an atom's neighbours lie up to 0.13 Å from their places), so the two boundaries interact. ", "Its other forms may differ from it only in their grains' thickness."]}, "run_times": ["search for the boundary's low forms, on the learned potential NEP89 (in LAMMPS) and the learned potential PET-MAD, 4 runs: 410 to 1,135 s each on 16 vCPUs (AMD EPYC, Intel Xeon).", "r²SCAN relaxation of the bulk, in our DFT code (1 atoms): 16 s on 16 vCPUs (AMD EPYC).", "r²SCAN relaxation of one form of the boundary, with single points of it and of the perfect crystal, in our DFT code, 3 runs (166 to 170 atoms): 679 to 1,711 s each on 32 vCPUs (Intel Xeon).", "r²SCAN relaxation of one form of the boundary, with single points of it and of the perfect crystal, in our DFT code, 3 runs (78 to 84 atoms): 373 to 1,135 s each on 16 vCPUs (AMD EPYC 9755, Intel Xeon).", "r²SCAN relaxation of one form of the boundary, with single points of it and of the perfect crystal, in our DFT code (82 atoms): 26 s on one H100.", "r²SCAN single points of the bicrystal and the perfect crystal, in our DFT code, 3 runs (84 to 170 atoms): 35 to 125 s each on one H100.", "search for the weakest cut, on the learned potential PET-MAD (170 atoms): 140 s on 16 vCPUs (AMD EPYC).", "r²SCAN relaxation and single point of the cleaved cell, in our DFT code, 3 runs (43 to 170 atoms): 52 to 143 s each on one H100.", "PBEsol relaxation of the bulk, in our DFT code (1 atoms): 12 s on 16 vCPUs (AMD EPYC).", "PBEsol single points of the bicrystal and the perfect crystal, in our DFT code (170 atoms): 58 s on one H100.", "PBEsol single point of the cleaved cell, in our DFT code (170 atoms): 53 s on one H100.", "RPBE relaxation of the bulk, in our DFT code (1 atoms): 12 s on 16 vCPUs (AMD EPYC).", "RPBE single points of the bicrystal and the perfect crystal, in our DFT code (170 atoms): 64 s on one H100.", "RPBE single point of the cleaved cell, in our DFT code (170 atoms): 60 s on one H100.", "search for the perfect crystal's weakest flat cut, on the learned potential PET-MAD (43 atoms): 18 s on 8 vCPUs (AMD EPYC)."]}